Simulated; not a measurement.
{"what": "the C 1s XPS line, atom by atom", "series": ["the C 1s line in this stack, by the atom's bonds and depth, with typical atoms of the commonest and the most unlike bondings", "the C 1s line of C in each bonding at an interface, from that of the 4H-SiC there, by the stack"], "stack": "Al₂O₃ on 4H-SiC(0001)", "model": "The clean cell has 285 atoms and is 11.1 × 11.1 Å in the plane. It repeats 12 Å of 4H-SiC and 12 Å of amorphous Al₂O₃, with no vacuum. The cell is a periodic stack of 12 Å of 4H-SiC(0001), at its own r²SCAN lattice in the plane, and 12 Å of amorphous Al₂O₃, of about 3.1 g/cm³. The channel's two faces have 13 Si–O, 7 C–Al, 6 C–O, 2 C–H and 2 Si–H bonds. The film has just enough oxygen to close every shell. The learned potentials NEP89 and PET-MAD melted the film and cooled it over about 90 ps, with restraints that kept the faces' chosen bonds, the layers and a small dipole, and kept it from crystallising. It was chosen from several such quenches for a clean gap and a weak field in the channel, in r²SCAN. r²SCAN made and undid 12 defects in it, to let it settle, and relaxed its atoms and its period. A real interface has many local structures, and this is only one model. The disorder of so small a cell leaves a built-in field of about 0.9 V/nm in the film, in HSE06, which shifts its levels with depth.", "method": "XPS binding energies by ΔSCF in VASP 6.6.1, with plane waves to 420 eV and PAW potentials, in the screened hybrid HSE06, the meta-GGA r²SCAN and the GGA PBEsol, each self-consistent. A binding energy is the total energy with one core electron taken from one atom, less the ground state's, with the atoms held. The valence electrons relax about the hole. The hole is spherical and has no spin, and the other core electrons are frozen, so there are no multiplets, spin–orbit splittings, satellites or widths. The structures were relaxed beforehand in our DFT code's HSE06. The runs have the one k-point (¼, ¼, ¼). The electron leaves the cell, and the hole's periodic images are removed by this study's own solution of Komsa and Pasquarello's model, with the layers' calculated optical permittivities. That leaves a lone hole at its nearest interface, with the thick layer on each side going on for ever, and with any layer of under 8.5 Å between them as it is. No layer has free carriers. The PAW files are Al_GW, C, H, O and Si_GW. VASP's warning from BRMIX comes once, as a charged cell's run starts from neutral atoms' densities, and is harmless there. Where mixing didn't settle, a run went on by direct minimisation, and any error from FEXCP is that first try's.", "known_errors": "Against measurements, this study's HSE06 values (r²SCAN's at metals) were off on average by 0.32 eV (28.4%) in 55 shifts of atoms at interfaces or defects (with the right sign in 50 of the 51 of 0.3 eV or more), 0.33 eV (12.1%) in 16 shifts between layers (with the right sign in 16 of the 16 of 0.3 eV or more) and 0.42 eV (42% of a typical shift of 1 eV) in 38 lines counted from another element's or from a metal's Fermi level. Our marks are 25% with nine right signs in ten for each of the first two groups, and 0.5 eV for the third. By those, the first misses. Without GeO₂'s values, whose miss led us to change Ge's PAW file, the first group was 0.29 eV (26.6%) off, and the first misses. 49 more measured values have no calculated one. A measured peak's assignment to a bonding is itself often inferred, and some were measured on another shell, as Ga's and Ge's 3d. As a test of the frozen core, HSE06's shifts between gas molecules were set against all-electron ΔSCF in PySCF: C 1s was, on average over 6 shifts, 0.09 eV (2%) off, mostly too large. In r²SCAN, a cell of twice the area moved six shifts in three clean stacks by up to 0.04 eV (4% of a shift of 1 eV), and a 4 × 4 mesh of k-points by up to 0.01. A shift between two layers includes this model's interface dipole. Its error can only be judged from the band offsets, which have the functional's own error too. In our DFT code's HSE06 its barrier for holes from 4H-SiC into amorphous Al₂O₃, at its (0001) face, is 0.25 eV (14%) under one laboratory's measurement.", "conventions": "A shift is positive where the binding energy is higher, and counts from a layer's mean line in the clean stack: C 1s from that of the 4H-SiC. A mean line is that of the layer's regular inner atoms, with their mean initial state and the mean screening of up to three of them. A shift's initial-state part is that of the core's Kohn–Sham level in the ground state, and its final-state part is the rest, which comes from how the hole is screened. Each binding energy is calculated as a difference from the same line in a gas, and put on an absolute scale by the measured C 1s at 290.91 eV in CH₄ (as given in Huang, J. Chem. Theory Comput., 20, 7990, 2024). A shift uses no measured value. The valence edge of 4H-SiC is its bulk's, at the layer's middle in the clean stack, in each functional's own bands, and a crystal's includes spin–orbit coupling. Its distance from this cell's last filled level is our DFT code's, with r²SCAN's for PBEsol. A measurement from the Fermi level is higher by that level's height over the edge. An IAO charge is an atom's charge in our DFT code's intrinsic atomic orbitals, in HSE06, without the hole. Atoms keep their numbers in the clean stack. A depth counts from the plane that divides two layers, which an interface's own atoms can lie on either side of. Interface 1 is the Si face, (0001), of 4H-SiC under Al₂O₃. Interface 2 is the C face, (000-1), of 4H-SiC under Al₂O₃.", "mean_lines": [{"line": "C 1s", "layer": "4H-SiC", "inner_atoms": 45, "of_which_a_hole_counts_in_the_mean": 1, "shift_eV": "the zero", "C 1s binding energy from the valence edge of 4H-SiC, eV": {"HSE06": 281.5, "r²SCAN": 281.82, "PBEsol": 282.26}, "standard_deviation_of_their_initial_state_shifts_in_PBEsol_eV": 0.08, "slope_of_the_layer's_initial_state_shifts_along_z_in_PBEsol_eV_per_nm": -0.2, "part of the line that is screening by the other layers, in the continuum model, eV": 0.04}], "atoms_with_a_hole": [{"atom": "C133", "place": "1.5 Å into the 4H-SiC from interface 1", "bonds_angstrom": {"Si145": 1.875, "Si118": 1.878, "Si136": 1.879, "Si148": 1.895}, "iao_charge": -1.1, "C 1s shift, eV": {"HSE06": -0.07, "r²SCAN": -0.06, "PBEsol": -0.07}, "parts_of_PBEsol's_shift_eV": {"initial_state": -0.24, "final_state": 0.17}}, {"atom": "C12", "place": "0.8 Å into the 4H-SiC from interface 2", "bonds_angstrom": {"Si24": 1.862, "Si27": 1.894, "Si21": 1.896, "Al244": 1.988}, "iao_charge": -1.09, "C 1s shift, eV": {"HSE06": 0.02, "r²SCAN": -0.01, "PBEsol": 0.01}, "parts_of_PBEsol's_shift_eV": {"initial_state": -0.05, "final_state": 0.06}}, {"atom": "C5", "place": "0.9 Å into the 4H-SiC from interface 2", "bonds_angstrom": {"H169": 1.094, "Si17": 1.865, "Si21": 1.877, "Si22": 1.881}, "iao_charge": -0.98, "C 1s shift, eV": {"HSE06": 0.37, "r²SCAN": 0.4, "PBEsol": 0.32}, "parts_of_PBEsol's_shift_eV": {"initial_state": -0.01, "final_state": 0.33}}, {"atom": "C3", "place": "1.0 Å into the 4H-SiC from interface 2", "bonds_angstrom": {"O168": 1.459, "Si28": 1.883, "Si19": 1.894, "Si18": 1.899}, "iao_charge": -0.57, "C 1s shift, eV": {"HSE06": 1.71, "r²SCAN": 1.7, "PBEsol": 1.63}, "parts_of_PBEsol's_shift_eV": {"initial_state": 1.37, "final_state": 0.26}}, {"atom": "C69", "place": "5.9 Å into the 4H-SiC from interface 2", "bonds_angstrom": {"Si87": 1.886, "Si83": 1.886, "Si84": 1.89, "Si54": 1.91}, "iao_charge": -1.06, "C 1s shift, eV": {"HSE06": 0.03, "r²SCAN": 0.03, "PBEsol": 0.03}, "parts_of_PBEsol's_shift_eV": {"initial_state": 0.03, "final_state": 0.0}}], "agreement_of_the_functionals_on_those_shifts": {"margin": 0.1, "all methods": {"on_each_atom's_sign": {"agree": 2, "disagree": 0, "too_close_to_tell": 3}, "on_each_pair's_order": {"agree": 7, "disagree": 0, "too_close_to_tell": 3}}, "r²SCAN against HSE06": {"on_each_atom's_sign": {"agree": 2, "disagree": 0, "too_close_to_tell": 3}, "on_each_pair's_order": {"agree": 7, "disagree": 0, "too_close_to_tell": 3}, "mean_difference": 0.0, "mean_absolute_difference_as_percent_of_the_mean_size": 3.6, "mean_absolute_difference_in_changes_between_atoms_as_percent_of_their_mean_size": 3.6}, "PBEsol against HSE06": {"on_each_atom's_sign": {"agree": 2, "disagree": 0, "too_close_to_tell": 3}, "on_each_pair's_order": {"agree": 7, "disagree": 0, "too_close_to_tell": 3}, "mean_difference": -0.028, "mean_absolute_difference_as_percent_of_the_mean_size": 6.4, "mean_absolute_difference_in_changes_between_atoms_as_percent_of_their_mean_size": 5.4}}, "PBEsol's initial-state shifts of all the C atoms, with no hole": [{"layer": "4H-SiC", "bonded_to": "three Si and one Al", "atoms": 7, "mean_eV": -0.04, "range_eV": [-0.25, 0.11]}, {"layer": "4H-SiC", "bonded_to": "three Si and one H", "atoms": 2, "mean_eV": -0.1, "range_eV": [-0.19, -0.01]}, {"layer": "4H-SiC", "bonded_to": "three Si and one O", "atoms": 6, "mean_eV": 1.43, "range_eV": [1.28, 1.78]}, {"layer": "4H-SiC", "bonded_to": "four Si", "atoms": 60, "mean_eV": -0.06, "range_eV": [-0.5, 0.2]}], "median minutes for one hole on 32 CPUs, with each functional starting from the last one's orbitals": {"PBEsol": 2.6, "r²SCAN": 2.8, "HSE06": 15.7}, "run_times": ["single points of the ground state in VASP, in PBEsol, then r²SCAN, then HSE06 (285 atoms): 1,320 s on 32 vCPUs (AMD EPYC).", "single points with a core hole in VASP, in PBEsol, then r²SCAN, then HSE06, 5 runs (285 atoms): 1,073 to 1,308 s each on 32 vCPUs (AMD EPYC, Intel Xeon)."]}